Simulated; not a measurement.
{"material": "Ni₃Sn₄ on AlSb(110)", "family": "metallic compounds on III–V and II–VI semiconductors", "design": {"semiconductor": "AlSb", "face": "(110)", "contact": "Ni3Sn4"}, "name": "Ni₃Sn₄ on AlSb(110)", "semiconductor": "AlSb", "semiconductor_face": "(110)", "contact": "Ni3Sn4", "contact_structure": "relaxed from COD 2106093", "contact_space_group": "C2/m", "spin": "none, so any magnetic order is left out", "terminating_element": null, "segregated_element": null, "method": "Periodic cells of alternating semiconductor and contact, each with two interfaces and its own orientation of the contact, which takes the strain. The learned potential PET-MAD chose each cell's endings and arrangement. Our DFT code then relaxed all but the semiconductor's middle in r²SCAN (PAW, 480 eV). A barrier joins r²SCAN's Fermi level to the bulk's HSE06 band edges through the electrostatic potential in that middle, with spin–orbit coupling in the valence edge. It and the interface energy are means of the cell's two interfaces. The interface energy is against the bulk semiconductor and the strained contact, whose strain energy is the learned potential's, at the chemical potentials given, which are in the middle of any range that is left free, and against the pure element for any added atoms. That with no reservoir has each cell at the potentials that favour it least, of those that the two crystals allow. A relaxation has settled once its forces are under 0.12 eV/Å and the next step promises under 0.03 eV, or once they are under 0.35 eV/Å and two steps have gained under 0.03 eV.", "check_against_measurements": {"summary": "This method failed its comparison with measurements on such contacts. Against 47 published barriers of cleanly laid contacts on III–V crystals, nearly all pure metals and two on an antimony-covered face, it was 0.30 eV off (root mean square), and 0.19 eV too low on average. The difference between two contacts on one crystal was 0.22 eV off, which is worse than the 0.17 eV of predicting none, though the difference between two semiconductors under one metal did beat that. These compounds, the ordered alloys and interface energies are unchecked. So these values are this method's, and aren't known to be a real contact's.", "properties": {}}, "notes": ["every interface is clean and at 0 K; the search lets the outer 3 to 4 Å of each crystal mix, which for a reactive metal can take up most or all of the contact, as that may be only 11 Å thick", "the search is short and can miss the lowest arrangement, and the barriers have no image lowering or band bending", "the k-mesh is shifted to leave out the zone's centre, so states at a band's very edge aren't sampled; a negative barrier means that the Fermi level lies in the band, and its size is rough", "VASP supplied the band edges' small steps from the k-mesh to the true extrema, and the spin–orbit shift"], "electron_barrier_eV": 0.97, "hole_barrier_eV": 0.6, "hse06_band_gap_eV": 1.57, "interface_energy_J_per_m2": 0.82, "interface_energy_with_no_reservoir_J_per_m2": 0.91, "values_are": "means over the cells", "cells_without_a_result": 0, "barrier_standard_error_eV": 0.07, "barrier_standard_error_is": "from the 0.14 eV by which such a contact's cells usually scatter", "chemical_potentials_against_the_elements_eV": {"Al": -0.27, "Sb": -0.27, "Ni": -0.29, "Sn": -0.21}, "cells": [{"contact_face": "(201)", "contact_strains_percent": [1.6, -2.7], "area_angstrom2": 108.0, "formula": "Al49Ni34Sb48Sn49", "electron_barrier_eV": 0.99, "hole_barrier_eV": 0.58, "interface_energy_J_per_m2": 0.83, "k_mesh": [4, 4, 1], "largest_force_eV_per_angstrom": 0.029, "relaxation_settled": true, "thickest_mixed_layer_angstrom": 0.0, "contact_atoms": 83, "contact_atoms_over_3.6_angstrom_from_the_semiconductors": 60, "structure_from_the_learned_potential": {"lattice_angstrom": [[8.74, 6.18, 0.0], [-8.74, 6.18, 0.0], [-6.666, 0.841, 40.56]], "species": ["Ni", "Ni", "Ni", "Sn", "Sn", "Sn", "Ni", "Ni", "Ni", "Sn", "Sn", "Sn", "Sn", "Sn", "Sn", "Ni", "Ni", "Ni", "Sn", "Sn", "Sn", "Al", "Al", "Sb", "Al", "Sb", "Al", "Sb", "Al", "Sb", "Sb", "Al", "Sb", "Sb", "Al", "Al", "Sb", "Al", "Sb", "Al", "Sb", "Al", "Al", "Al", "Sb", "Sb", "Al", "Al", "Al", "Al", "Sb", "Sb", "Sb", "Sb", "Al", "Al", "Al", "Al", "Sb", "Sb", "Sb", "Sb", "Al", "Al", "Al", "Al", "Sb", "Sb", "Sb", "Sb", "Al", "Al", "Al", "Al", "Sb", "Sb", "Sb", "Sb", "Al", "Al", "Al", "Al", "Sb", "Sb", "Sb", "Sb", "Al", "Al", "Al", "Al", "Sb", "Sb", "Sb", "Sb", "Sb", "Al", "Sb", "Al", "Al", "Sb", "Al", "Sb", "Al", "Al", "Sb", "Sb", "Al", "Sb", "Sb", "Al", "Sb", "Al", "Al", "Sb", "Al", "Sb", "Al", "Sb", "Sn", "Ni", "Sn", "Sn", "Sn", "Ni", "Ni", "Ni", "Sn", "Sn", "Sn", "Sn", "Sn", "Sn", "Ni", "Ni", "Ni", "Sn", "Sn", "Sn", "Ni", "Ni", "Ni", "Sn", "Sn", "Sn", "Ni", "Ni", "Ni", "Sn", "Sn", "Sn", "Sn", "Sn", "Sn", "Ni", "Ni", "Ni", "Sn", "Sn", "Sn", "Ni", "Ni", "Ni", "Sn", "Sn", "Sn", "Ni", "Ni", "Ni", "Sn", "Sn", "Sn", "Sn", "Sn", "Sn", "Ni", "Ni", "Ni", "Sn", "Sn", "Sn"], "cartesian_positions_angstrom": [[2.726, 2.632, -16.855], [-5.966, 4.677, -16.861], [2.757, 6.738, -16.772], [-3.52, 4.704, -16.351], [-3.585, 8.805, -16.338], [5.193, 6.736, -16.174], [-1.874, 6.786, -16.002], [-1.939, 10.852, -15.99], [-1.846, 2.666, -15.973], [2.352, 8.788, -15.371], [-6.506, 6.696, -15.346], [2.244, 4.698, -15.173], [8.049, 6.707, -14.948], [-0.713, 8.908, -14.801], [-0.704, 4.744, -14.744], [3.459, 2.552, -14.398], [-5.138, 4.666, -14.293], [3.59, 6.808, -14.164], [-3.554, 6.79, -14.013], [5.158, 4.489, -13.908], [-3.428, 2.719, -13.911], [1.515, 10.147, -13.154], [-8.414, 6.2, -12.219], [2.354, 1.844, -12.175], [-0.123, 5.988, -12.152], [2.072, 7.579, -12.119], [-5.256, 5.582, -12.11], [-1.837, 8.011, -12.114], [4.537, 6.291, -11.966], [-1.975, 1.508, -11.753], [0.077, 10.872, -9.885], [2.198, 3.116, -9.857], [4.351, 4.678, -9.843], [0.01, 4.653, -9.832], [2.183, 9.163, -9.838], [-2.166, 9.385, -9.832], [-4.385, 4.554, -9.816], [-2.142, 3.121, -9.698], [-2.196, 7.748, -7.696], [-4.386, 6.178, -7.669], [-6.55, 7.74, -7.676], [0.029, 12.348, -7.646], [-0.02, 6.192, -7.641], [4.367, 6.177, -7.632], [2.174, 7.693, -7.621], [6.567, 7.69, -7.593], [-2.185, 9.27, -5.463], [2.185, 3.09, -5.463], [2.185, 9.27, -5.463], [-2.185, 3.09, -5.463], [-4.37, 4.635, -5.463], [0.0, 10.816, -5.463], [0.0, 4.635, -5.463], [4.37, 4.635, -5.463], [0.0, 0.0, -3.278], [4.37, 6.18, -3.278], [-4.37, 6.18, -3.278], [0.0, 6.18, -3.278], [-2.185, 7.725, -3.278], [-6.555, 7.725, -3.278], [2.185, 7.725, -3.278], [6.555, 7.725, -3.278], [2.185, 3.09, -1.092], [-2.185, 3.09, -1.092], [-2.185, 9.27, -1.092], [2.185, 9.27, -1.092], [0.0, 10.816, -1.092], [4.37, 4.635, -1.092], [-4.37, 4.635, -1.092], [0.0, 4.635, -1.092], [4.37, 6.18, 1.092], [0.0, 6.18, 1.092], [0.0, 0.0, 1.092], [-4.37, 6.18, 1.092], [-6.555, 7.725, 1.092], [6.555, 7.725, 1.092], [-2.185, 7.725, 1.092], [2.185, 7.725, 1.092], [-2.185, 3.09, 3.278], [2.185, 9.27, 3.278], [2.185, 3.09, 3.278], [-2.185, 9.27, 3.278], [4.37, 4.635, 3.278], [0.0, 4.635, 3.278], [0.0, 10.816, 3.278], [-4.37, 4.635, 3.278], [0.0, 6.18, 5.463], [-4.37, 6.18, 5.463], [4.37, 6.18, 5.463], [0.0, 0.0, 5.463], [6.555, 7.725, 5.463], [2.185, 7.725, 5.463], [-6.555, 7.725, 5.463], [-2.185, 7.725, 5.463], [-0.01, 4.587, 7.584], [-2.241, 3.106, 7.606], [4.366, 4.605, 7.632], [2.229, 9.287, 7.654], [-2.195, 9.269, 7.654], [0.008, 10.795, 7.667], [2.189, 3.058, 7.664], [-4.368, 4.701, 7.704], [-0.038, 6.295, 9.609], [-0.041, 0.085, 9.766], [2.22, 7.656, 9.79], [6.479, 7.768, 9.784], [4.37, 6.048, 9.874], [-6.534, 7.698, 9.873], [-2.196, 7.791, 9.895], [-4.352, 6.159, 9.98], [-0.12, 4.703, 11.657], [1.943, 3.125, 11.989], [-2.197, 3.059, 12.096], [4.386, 4.304, 12.12], [2.882, 8.658, 12.158], [-0.531, 11.4, 12.187], [-2.028, 9.129, 12.252], [-4.445, 4.759, 12.268], [4.958, 6.992, 13.103], [-1.334, 1.208, 13.561], [1.24, 1.278, 13.966], [1.148, 5.66, 13.999], [1.147, 9.812, 14.038], [2.808, 3.537, 14.237], [2.796, 7.661, 14.374], [-5.774, 5.522, 14.44], [-1.602, 7.683, 14.785], [-1.665, 3.388, 15.01], [7.024, 5.49, 15.216], [-4.542, 7.625, 15.271], [-4.571, 3.477, 15.433], [4.049, 5.51, 15.472], [-0.483, 5.551, 16.001], [-0.41, 9.653, 16.131], [-0.383, 1.388, 16.144], [1.22, 3.468, 16.276], [1.2, 7.613, 16.412], [-7.459, 5.549, 16.42], [3.654, 3.443, 16.879], [3.636, 7.592, 16.951], [-5.035, 5.554, 16.947], [-2.627, 5.569, 17.39], [-2.652, 9.578, 17.415], [6.095, 7.613, 17.44], [7.778, 5.519, 17.764], [-0.966, 3.489, 17.688], [-0.975, 7.59, 17.698], [3.214, 5.515, 18.496], [3.233, 9.668, 18.493], [-5.503, 7.602, 18.443], [0.317, 5.53, 18.765], [0.326, 9.65, 18.809], [0.328, 1.431, 18.782], [-4.206, 5.547, 19.546], [4.53, 3.464, 19.537], [4.532, 7.591, 19.548], [6.19, 5.522, 19.795], [-2.545, 3.502, 19.779], [-2.541, 7.572, 19.795], [-0.12, 11.719, 20.337], [-0.124, 3.484, 20.318], [-0.12, 7.589, 20.334], [-6.438, 5.557, 20.881], [2.296, 3.456, 20.882], [2.298, 7.593, 20.892], [3.959, 5.522, 21.122], [-4.778, 3.483, 21.129], [-4.776, 7.598, 21.134], [-0.574, 5.541, 21.872], [-0.547, 9.65, 21.893], [-0.551, 1.422, 21.864], [-3.486, 5.548, 22.23], [-3.452, 9.632, 22.162], [5.27, 7.597, 22.164], [0.759, 11.738, 22.971], [0.727, 3.478, 22.953], [0.714, 7.592, 22.967], [2.383, 5.527, 23.246], [2.39, 9.679, 23.263], [-6.335, 7.595, 23.296]]}, "structure_relaxed_in_r2scan": {"lattice_angstrom": [[8.74, 6.18, 0.0], [-8.74, 6.18, 0.0], [-6.678, 0.826, 40.618]], "species": ["Ni", "Ni", "Ni", "Sn", "Sn", "Sn", "Ni", "Ni", "Ni", "Sn", "Sn", "Sn", "Sn", "Sn", "Sn", "Ni", "Ni", "Ni", "Sn", "Sn", "Sn", "Al", "Al", "Sb", "Al", "Sb", "Al", "Sb", "Al", "Sb", "Sb", "Al", "Sb", "Sb", "Al", "Al", "Sb", "Al", "Sb", "Al", "Sb", "Al", "Al", "Al", "Sb", "Sb", "Al", "Al", "Al", "Al", "Sb", "Sb", "Sb", "Sb", "Al", "Al", "Al", "Al", "Sb", "Sb", "Sb", "Sb", "Al", "Al", "Al", "Al", "Sb", "Sb", "Sb", "Sb", "Al", "Al", "Al", "Al", "Sb", "Sb", "Sb", "Sb", "Al", "Al", "Al", "Al", "Sb", "Sb", "Sb", "Sb", "Al", "Al", "Al", "Al", "Sb", "Sb", "Sb", "Sb", "Sb", "Al", "Sb", "Al", "Al", "Sb", "Al", "Sb", "Al", "Al", "Sb", "Sb", "Al", "Sb", "Sb", "Al", "Sb", "Al", "Al", "Sb", "Al", "Sb", "Al", "Sb", "Sn", "Ni", "Sn", "Sn", "Sn", "Ni", "Ni", "Ni", "Sn", "Sn", "Sn", "Sn", "Sn", "Sn", "Ni", "Ni", "Ni", "Sn", "Sn", "Sn", "Ni", "Ni", "Ni", "Sn", "Sn", "Sn", "Ni", "Ni", "Ni", "Sn", "Sn", "Sn", "Sn", "Sn", "Sn", "Ni", "Ni", "Ni", "Sn", "Sn", "Sn", "Ni", "Ni", "Ni", "Sn", "Sn", "Sn", "Ni", "Ni", "Ni", "Sn", "Sn", "Sn", "Sn", "Sn", "Sn", "Ni", "Ni", "Ni", "Sn", "Sn", "Sn"], "cartesian_positions_angstrom": [[2.729, 2.641, -16.899], [-5.952, 4.687, -16.89], [2.765, 6.756, -16.814], [-3.496, 4.722, -16.365], [-3.585, 8.826, -16.374], [5.202, 6.747, -16.194], [-1.841, 6.806, -16.015], [-1.926, 10.861, -16.017], [-1.805, 2.696, -15.978], [2.376, 8.792, -15.402], [-6.477, 6.72, -15.413], [2.254, 4.701, -15.242], [8.069, 6.714, -14.992], [-0.708, 8.93, -14.81], [-0.667, 4.773, -14.734], [3.442, 2.567, -14.426], [-5.108, 4.681, -14.311], [3.59, 6.799, -14.181], [-3.539, 6.818, -14.055], [5.178, 4.489, -13.932], [-3.386, 2.716, -13.933], [1.515, 10.164, -13.182], [-8.461, 6.183, -12.203], [2.338, 1.824, -12.189], [-0.145, 5.977, -12.134], [2.057, 7.574, -12.14], [-5.228, 5.59, -12.134], [-1.835, 8.012, -12.111], [4.519, 6.267, -11.973], [-2.006, 1.492, -11.727], [0.061, 10.854, -9.87], [2.185, 3.093, -9.853], [4.33, 4.67, -9.83], [0.005, 4.645, -9.818], [2.176, 9.137, -9.838], [-2.186, 9.369, -9.816], [-4.403, 4.562, -9.82], [-2.154, 3.132, -9.684], [-2.206, 7.737, -7.678], [-4.397, 6.176, -7.663], [-6.56, 7.735, -7.661], [0.026, 12.346, -7.642], [-0.021, 6.193, -7.643], [4.363, 6.178, -7.633], [2.17, 7.694, -7.61], [6.564, 7.689, -7.59], [-2.185, 9.27, -5.463], [2.185, 3.09, -5.463], [2.185, 9.27, -5.463], [-2.185, 3.09, -5.463], [-4.37, 4.635, -5.463], [0.0, 10.816, -5.463], [0.0, 4.635, -5.463], [4.37, 4.635, -5.463], [0.0, 0.0, -3.278], [4.37, 6.18, -3.278], [-4.37, 6.18, -3.278], [0.0, 6.18, -3.278], [-2.185, 7.725, -3.278], [-6.555, 7.725, -3.278], [2.185, 7.725, -3.278], [6.555, 7.725, -3.278], [2.185, 3.09, -1.092], [-2.185, 3.09, -1.092], [-2.185, 9.27, -1.092], [2.185, 9.27, -1.092], [0.0, 10.816, -1.092], [4.37, 4.635, -1.092], [-4.37, 4.635, -1.092], [0.0, 4.635, -1.092], [4.37, 6.18, 1.092], [0.0, 6.18, 1.092], [0.0, 0.0, 1.092], [-4.37, 6.18, 1.092], [-6.555, 7.725, 1.092], [6.555, 7.725, 1.092], [-2.185, 7.725, 1.092], [2.185, 7.725, 1.092], [-2.185, 3.09, 3.278], [2.185, 9.27, 3.278], [2.185, 3.09, 3.278], [-2.185, 9.27, 3.278], [4.37, 4.635, 3.278], [0.0, 4.635, 3.278], [0.0, 10.816, 3.278], [-4.37, 4.635, 3.278], [0.0, 6.18, 5.463], [-4.37, 6.18, 5.463], [4.37, 6.18, 5.463], [0.0, 0.0, 5.463], [6.555, 7.725, 5.463], [2.185, 7.725, 5.463], [-6.555, 7.725, 5.463], [-2.185, 7.725, 5.463], [-0.005, 4.588, 7.585], [-2.235, 3.102, 7.611], [4.365, 4.6, 7.612], [2.234, 9.289, 7.647], [-2.193, 9.274, 7.645], [0.009, 10.795, 7.656], [2.192, 3.053, 7.668], [-4.364, 4.689, 7.682], [-0.015, 6.316, 9.593], [-0.028, 0.06, 9.776], [2.239, 7.683, 9.794], [6.486, 7.752, 9.793], [4.361, 6.028, 9.855], [-6.524, 7.681, 9.863], [-2.202, 7.772, 9.85], [-4.34, 6.13, 9.962], [-0.1, 4.718, 11.63], [1.937, 3.11, 11.981], [-2.142, 3.057, 12.092], [4.382, 4.284, 12.092], [2.883, 8.687, 12.174], [-0.557, 11.363, 12.185], [-2.023, 9.099, 12.197], [-4.407, 4.75, 12.276], [4.958, 6.983, 13.082], [-1.314, 1.184, 13.534], [1.239, 1.276, 13.971], [1.128, 5.664, 14.002], [1.15, 9.851, 14.056], [2.804, 3.532, 14.23], [2.777, 7.685, 14.38], [-5.752, 5.544, 14.46], [-1.616, 7.707, 14.734], [-1.672, 3.374, 15.004], [7.027, 5.515, 15.242], [-4.52, 7.622, 15.316], [-4.562, 3.486, 15.462], [4.034, 5.529, 15.472], [-0.517, 5.569, 15.984], [-0.426, 9.654, 16.137], [-0.393, 1.405, 16.144], [1.224, 3.48, 16.267], [1.186, 7.623, 16.413], [-7.446, 5.572, 16.433], [3.663, 3.46, 16.882], [3.63, 7.6, 16.967], [-5.022, 5.557, 16.975], [-2.618, 5.596, 17.413], [-2.635, 9.572, 17.428], [6.103, 7.618, 17.455], [7.812, 5.523, 17.795], [-0.942, 3.509, 17.716], [-0.933, 7.601, 17.785], [3.198, 5.524, 18.495], [3.218, 9.674, 18.507], [-5.514, 7.614, 18.451], [0.338, 5.536, 18.779], [0.351, 9.666, 18.839], [0.347, 1.439, 18.792], [-4.217, 5.553, 19.557], [4.514, 3.485, 19.524], [4.521, 7.595, 19.545], [6.189, 5.528, 19.802], [-2.554, 3.505, 19.804], [-2.546, 7.577, 19.834], [-0.112, 11.732, 20.347], [-0.124, 3.494, 20.318], [-0.115, 7.595, 20.365], [-6.431, 5.564, 20.885], [2.3, 3.465, 20.89], [2.31, 7.599, 20.907], [3.97, 5.526, 21.152], [-4.773, 3.487, 21.172], [-4.766, 7.617, 21.168], [-0.586, 5.546, 21.889], [-0.562, 9.658, 21.907], [-0.569, 1.432, 21.865], [-3.469, 5.549, 22.25], [-3.435, 9.642, 22.176], [5.292, 7.592, 22.169], [0.72, 11.74, 22.942], [0.691, 3.473, 22.941], [0.689, 7.61, 22.968], [2.368, 5.526, 23.263], [2.379, 9.684, 23.265], [-6.348, 7.6, 23.308]]}}, {"contact_face": "(11-1)", "contact_strains_percent": [5.5, -1.6], "area_angstrom2": 81.0, "formula": "Al42Ni20Sb42Sn32", "electron_barrier_eV": 1.01, "hole_barrier_eV": 0.56, "interface_energy_J_per_m2": 0.74, "rough_electron_barriers_at_the_semiconductors_upper_and_lower_faces_from_the_field_in_its_middle_eV": [1.06, 0.95], "k_mesh": [4, 4, 1], "largest_force_eV_per_angstrom": 0.034, "relaxation_settled": true, "thickest_mixed_layer_angstrom": 0.0, "contact_atoms": 52, "contact_atoms_over_3.6_angstrom_from_the_semiconductors": 35, "structure_from_the_learned_potential": {"lattice_angstrom": [[4.37, 6.18, 0.0], [-8.74, 6.18, 0.0], [0.424, -4.649, 43.018]], "species": ["Ni", "Ni", "Ni", "Ni", "Ni", "Ni", "Sn", "Sn", "Sn", "Sn", "Sn", "Sn", "Sn", "Sn", "Ni", "Ni", "Sb", "Sb", "Al", "Al", "Al", "Sb", "Sb", "Al", "Sb", "Al", "Al", "Sb", "Al", "Sb", "Sb", "Al", "Sb", "Al", "Al", "Al", "Sb", "Sb", "Al", "Sb", "Al", "Al", "Al", "Sb", "Sb", "Sb", "Al", "Al", "Al", "Sb", "Sb", "Sb", "Al", "Al", "Al", "Sb", "Sb", "Sb", "Al", "Al", "Al", "Sb", "Sb", "Sb", "Al", "Al", "Al", "Sb", "Sb", "Sb", "Al", "Al", "Al", "Sb", "Sb", "Sb", "Sb", "Al", "Sb", "Al", "Sb", "Al", "Al", "Sb", "Al", "Sb", "Al", "Sb", "Sb", "Al", "Al", "Sb", "Al", "Sb", "Al", "Sb", "Al", "Sb", "Sb", "Al", "Sn", "Sn", "Sn", "Sn", "Sn", "Sn", "Sn", "Sn", "Ni", "Ni", "Ni", "Ni", "Ni", "Ni", "Sn", "Sn", "Sn", "Sn", "Sn", "Sn", "Sn", "Sn", "Ni", "Ni", "Ni", "Ni", "Ni", "Ni", "Sn", "Sn", "Sn", "Sn", "Sn", "Sn", "Sn", "Sn"], "cartesian_positions_angstrom": [[-2.511, 2.421, -18.978], [-4.722, 8.718, -18.775], [-3.795, 11.442, -18.368], [-1.573, 5.4, -18.417], [-7.156, 7.918, -18.156], [-0.499, 8.012, -18.145], [-3.821, 4.358, -17.779], [2.602, 4.438, -17.59], [-0.521, 3.329, -17.619], [-2.637, 9.495, -17.25], [1.668, 7.601, -16.512], [-5.208, 7.798, -16.286], [0.27, 0.439, -16.195], [-1.298, 6.558, -16.094], [1.262, 2.894, -15.955], [-0.446, 9.102, -15.842], [-4.414, 5.129, -14.555], [-0.11, 4.459, -14.376], [-2.544, 3.143, -14.304], [-2.06, 9.296, -14.178], [-6.264, 9.358, -14.053], [-4.147, 10.955, -13.952], [2.103, 7.724, -12.128], [0.02, 6.032, -12.105], [-2.146, 7.653, -12.056], [-4.388, 6.172, -12.036], [0.036, 0.184, -11.88], [-6.477, 7.828, -11.898], [-2.212, 3.034, -9.885], [-4.371, 4.605, -9.871], [-0.023, 4.595, -9.853], [-2.19, 9.241, -9.867], [-4.329, 10.876, -9.794], [2.227, 3.168, -9.734], [-0.016, 6.166, -7.666], [-4.363, 6.162, -7.665], [2.172, 7.718, -7.664], [-2.189, 7.724, -7.661], [-8.73, 6.21, -7.608], [-6.531, 7.726, -7.623], [-2.185, 9.27, -5.463], [-6.555, 9.27, -5.463], [-2.185, 3.09, -5.463], [-4.37, 4.635, -5.463], [-4.37, 10.816, -5.463], [0.0, 4.635, -5.463], [-4.37, 6.18, -3.278], [-4.37, 12.361, -3.278], [0.0, 6.18, -3.278], [-2.185, 7.725, -3.278], [-6.555, 7.725, -3.278], [2.185, 7.725, -3.278], [-2.185, 9.27, -1.092], [-6.555, 9.27, -1.092], [-2.185, 3.09, -1.092], [-4.37, 4.635, -1.092], [-4.37, 10.816, -1.092], [0.0, 4.635, -1.092], [-4.37, 6.18, 1.092], [-8.74, 6.18, 1.092], [0.0, 6.18, 1.092], [-2.185, 7.725, 1.092], [-6.555, 7.725, 1.092], [2.185, 7.725, 1.092], [-2.185, 9.27, 3.278], [-6.555, 9.27, 3.278], [-2.185, 3.09, 3.278], [-4.37, 4.635, 3.278], [-4.37, 10.816, 3.278], [0.0, 4.635, 3.278], [-4.37, 6.18, 5.463], [-8.74, 6.18, 5.463], [0.0, 6.18, 5.463], [-2.185, 7.725, 5.463], [-6.555, 7.725, 5.463], [2.185, 7.725, 5.463], [-4.389, 4.611, 7.613], [-2.176, 3.105, 7.626], [0.012, 4.642, 7.65], [-2.209, 9.257, 7.648], [-4.372, 10.82, 7.683], [-6.556, 9.257, 7.673], [-4.415, 6.162, 9.773], [-2.149, 1.544, 9.793], [0.009, 6.218, 9.812], [-2.226, 7.691, 9.823], [-4.366, 12.334, 9.906], [-6.574, 7.743, 9.906], [-4.397, 4.47, 11.838], [-2.096, 3.129, 11.924], [-2.277, 9.204, 12.019], [0.02, 4.748, 12.04], [2.163, 3.137, 12.1], [-4.389, 10.842, 12.164], [-4.425, 6.089, 13.882], [-2.032, 1.648, 14.116], [0.051, 6.37, 14.21], [-6.551, 7.629, 14.225], [-2.331, 7.696, 14.265], [-4.353, 12.223, 14.556], [-3.438, 9.843, 16.125], [1.216, 4.852, 16.134], [-4.665, 4.7, 16.179], [-1.672, 3.656, 16.243], [-6.105, 8.054, 17.11], [0.399, 7.976, 17.273], [-0.532, 0.662, 17.414], [-2.65, 6.898, 17.558], [0.504, 3.162, 17.87], [-1.558, 9.5, 17.934], [-4.97, 6.082, 18.296], [1.552, 6.054, 18.352], [-4.013, 8.864, 18.534], [-1.86, 2.572, 18.69], [-0.773, 5.158, 19.144], [-7.36, 5.229, 19.058], [2.628, 4.046, 19.376], [-3.919, 4.084, 19.485], [0.205, 2.174, 20.285], [-1.966, 8.427, 20.322], [-5.067, 7.238, 20.555], [1.454, 7.263, 20.63], [-4.048, 9.86, 20.983], [-1.87, 3.684, 21.057], [-7.436, 6.38, 21.383], [-0.885, 6.429, 21.437], [0.095, 9.148, 21.874], [-6.46, 9.099, 21.731], [-3.227, 5.62, 22.322], [3.331, 5.629, 22.242], [0.212, 4.41, 22.474], [-1.975, 10.612, 22.545], [-2.216, 2.695, 23.479], [-4.38, 8.724, 23.331], [-7.525, 7.582, 23.693], [-0.975, 7.586, 23.795]]}, "structure_relaxed_in_r2scan": {"lattice_angstrom": [[4.37, 6.18, 0.0], [-8.74, 6.18, 0.0], [0.456, -4.624, 43.019]], "species": ["Ni", "Ni", "Ni", "Ni", "Ni", "Ni", "Sn", "Sn", "Sn", "Sn", "Sn", "Sn", "Sn", "Sn", "Ni", "Ni", "Sb", "Sb", "Al", "Al", "Al", "Sb", "Sb", "Al", "Sb", "Al", "Al", "Sb", "Al", "Sb", "Sb", "Al", "Sb", "Al", "Al", "Al", "Sb", "Sb", "Al", "Sb", "Al", "Al", "Al", "Sb", "Sb", "Sb", "Al", "Al", "Al", "Sb", "Sb", "Sb", "Al", "Al", "Al", "Sb", "Sb", "Sb", "Al", "Al", "Al", "Sb", "Sb", "Sb", "Al", "Al", "Al", "Sb", "Sb", "Sb", "Al", "Al", "Al", "Sb", "Sb", "Sb", "Sb", "Al", "Sb", "Al", "Sb", "Al", "Al", "Sb", "Al", "Sb", "Al", "Sb", "Sb", "Al", "Al", "Sb", "Al", "Sb", "Al", "Sb", "Al", "Sb", "Sb", "Al", "Sn", "Sn", "Sn", "Sn", "Sn", "Sn", "Sn", "Sn", "Ni", "Ni", "Ni", "Ni", "Ni", "Ni", "Sn", "Sn", "Sn", "Sn", "Sn", "Sn", "Sn", "Sn", "Ni", "Ni", "Ni", "Ni", "Ni", "Ni", "Sn", "Sn", "Sn", "Sn", "Sn", "Sn", "Sn", "Sn"], "cartesian_positions_angstrom": [[-2.512, 2.431, -18.995], [-4.748, 8.749, -18.81], [-3.808, 11.416, -18.377], [-1.569, 5.397, -18.441], [-7.193, 7.864, -18.131], [-0.512, 7.995, -18.142], [-3.824, 4.354, -17.792], [2.588, 4.425, -17.61], [-0.535, 3.328, -17.611], [-2.619, 9.479, -17.275], [1.643, 7.59, -16.497], [-5.184, 7.831, -16.316], [0.223, 0.438, -16.189], [-1.312, 6.55, -16.089], [1.268, 2.883, -15.958], [-0.439, 9.112, -15.827], [-4.437, 5.106, -14.547], [-0.085, 4.472, -14.381], [-2.517, 3.166, -14.341], [-2.073, 9.271, -14.182], [-6.239, 9.356, -14.068], [-4.136, 10.966, -13.939], [2.107, 7.76, -12.123], [0.037, 6.043, -12.106], [-2.162, 7.637, -12.054], [-4.405, 6.154, -12.028], [0.028, 0.205, -11.876], [-6.476, 7.832, -11.902], [-2.206, 3.044, -9.875], [-4.376, 4.602, -9.855], [-0.018, 4.608, -9.846], [-2.193, 9.238, -9.871], [-4.331, 10.88, -9.794], [2.225, 3.169, -9.742], [-0.014, 6.171, -7.663], [-4.368, 6.166, -7.662], [2.176, 7.719, -7.658], [-2.192, 7.728, -7.66], [-8.726, 6.206, -7.611], [-6.534, 7.733, -7.624], [-2.185, 9.27, -5.463], [-6.555, 9.27, -5.463], [-2.185, 3.09, -5.463], [-4.37, 4.635, -5.463], [-4.37, 10.816, -5.463], [0.0, 4.635, -5.463], [-4.37, 6.18, -3.278], [-4.37, 12.361, -3.278], [0.0, 6.18, -3.278], [-2.185, 7.725, -3.278], [-6.555, 7.725, -3.278], [2.185, 7.725, -3.278], [-2.185, 9.27, -1.092], [-6.555, 9.27, -1.092], [-2.185, 3.09, -1.092], [-4.37, 4.635, -1.092], [-4.37, 10.816, -1.092], [0.0, 4.635, -1.092], [-4.37, 6.18, 1.092], [-8.74, 6.18, 1.092], [0.0, 6.18, 1.092], [-2.185, 7.725, 1.092], [-6.555, 7.725, 1.092], [2.185, 7.725, 1.092], [-2.185, 9.27, 3.278], [-6.555, 9.27, 3.278], [-2.185, 3.09, 3.278], [-4.37, 4.635, 3.278], [-4.37, 10.816, 3.278], [0.0, 4.635, 3.278], [-4.37, 6.18, 5.463], [-8.74, 6.18, 5.463], [0.0, 6.18, 5.463], [-2.185, 7.725, 5.463], [-6.555, 7.725, 5.463], [2.185, 7.725, 5.463], [-4.388, 4.612, 7.607], [-2.176, 3.1, 7.632], [0.007, 4.642, 7.642], [-2.21, 9.259, 7.648], [-4.376, 10.821, 7.676], [-6.559, 9.259, 7.672], [-4.418, 6.159, 9.766], [-2.155, 1.541, 9.794], [0.007, 6.212, 9.806], [-2.228, 7.688, 9.814], [-4.366, 12.334, 9.902], [-6.576, 7.744, 9.897], [-4.416, 4.475, 11.826], [-2.117, 3.132, 11.925], [-2.29, 9.201, 12.014], [0.012, 4.741, 12.023], [2.167, 3.138, 12.099], [-4.391, 10.854, 12.162], [-4.432, 6.078, 13.88], [-2.038, 1.648, 14.128], [0.051, 6.347, 14.197], [-6.549, 7.632, 14.223], [-2.335, 7.675, 14.253], [-4.355, 12.216, 14.579], [-3.418, 9.824, 16.103], [1.227, 4.849, 16.126], [-4.697, 4.698, 16.161], [-1.654, 3.705, 16.233], [-6.114, 8.061, 17.108], [0.417, 7.999, 17.283], [-0.563, 0.668, 17.418], [-2.667, 6.887, 17.591], [0.487, 3.177, 17.89], [-1.551, 9.528, 17.945], [-4.997, 6.062, 18.285], [1.532, 6.054, 18.38], [-4.019, 8.866, 18.52], [-1.865, 2.575, 18.702], [-0.786, 5.178, 19.144], [-7.393, 5.241, 19.059], [2.636, 4.04, 19.368], [-3.93, 4.078, 19.505], [0.209, 2.193, 20.292], [-1.945, 8.447, 20.304], [-5.046, 7.215, 20.532], [1.468, 7.26, 20.642], [-4.04, 9.88, 20.978], [-1.867, 3.727, 21.054], [-7.424, 6.403, 21.389], [-0.877, 6.438, 21.438], [0.098, 9.103, 21.895], [-6.446, 9.049, 21.732], [-3.229, 5.642, 22.31], [3.353, 5.653, 22.239], [0.231, 4.41, 22.482], [-1.972, 10.606, 22.545], [-2.209, 2.702, 23.476], [-4.363, 8.733, 23.325], [-7.474, 7.591, 23.734], [-0.942, 7.587, 23.827]]}}, {"contact_face": "(111)", "contact_strains_percent": [-0.7, -3.7], "area_angstrom2": 81.0, "formula": "Al39Ni28Sb39Sn40", "electron_barrier_eV": 0.9, "hole_barrier_eV": 0.67, "interface_energy_J_per_m2": 0.85, "k_mesh": [4, 2, 1], "largest_force_eV_per_angstrom": 0.092, "relaxation_settled": true, "thickest_mixed_layer_angstrom": 0.0, "contact_atoms": 68, "contact_atoms_over_3.6_angstrom_from_the_semiconductors": 47, "structure_from_the_learned_potential": {"lattice_angstrom": [[0.0, 6.18, 0.0], [-13.11, 0.0, 0.0], [1.055, 3.126, 43.226]], "species": ["Ni", "Ni", "Sn", "Sn", "Sn", "Sn", "Sn", "Ni", "Ni", "Sn", "Sn", "Sn", "Ni", "Ni", "Al", "Al", "Sb", "Al", "Sb", "Sb", "Sb", "Al", "Sb", "Sb", "Al", "Al", "Sb", "Al", "Al", "Sb", "Al", "Sb", "Sb", "Sb", "Al", "Sb", "Al", "Al", "Al", "Al", "Al", "Sb", "Sb", "Sb", "Al", "Al", "Al", "Sb", "Sb", "Sb", "Al", "Al", "Al", "Sb", "Sb", "Sb", "Al", "Al", "Al", "Sb", "Sb", "Sb", "Al", "Al", "Al", "Sb", "Sb", "Sb", "Al", "Al", "Al", "Sb", "Sb", "Sb", "Sb", "Sb", "Al", "Sb", "Al", "Al", "Al", "Al", "Al", "Sb", "Sb", "Sb", "Sb", "Sb", "Sb", "Al", "Al", "Al", "Sn", "Ni", "Sn", "Sn", "Sn", "Ni", "Sn", "Sn", "Sn", "Sn", "Ni", "Ni", "Ni", "Ni", "Sn", "Sn", "Ni", "Ni", "Sn", "Sn", "Sn", "Sn", "Sn", "Sn", "Ni", "Ni", "Ni", "Ni", "Sn", "Sn", "Sn", "Sn", "Ni", "Ni", "Sn", "Sn", "Sn", "Sn", "Ni", "Ni", "Ni", "Ni", "Sn", "Sn", "Sn", "Sn", "Ni", "Ni", "Sn", "Sn", "Sn", "Sn", "Ni", "Ni"], "cartesian_positions_angstrom": [[-13.099, 5.321, -18.314], [-6.589, 5.377, -18.063], [-0.886, 3.082, -17.262], [-7.599, 3.089, -17.144], [-11.08, 4.204, -17.159], [-4.421, 4.265, -17.033], [-1.988, 0.025, -16.883], [-3.233, 2.121, -16.804], [-9.966, 2.094, -16.709], [-8.597, 0.033, -16.553], [-12.159, 0.835, -16.288], [-5.466, 1.019, -16.183], [-6.494, 4.874, -15.561], [-2.216, 4.202, -15.442], [-10.65, 2.962, -14.508], [-3.062, 2.284, -14.441], [-12.998, 4.701, -14.386], [-6.287, 2.922, -14.212], [-4.303, 4.795, -14.026], [-8.561, 4.638, -13.995], [-10.914, 1.6, -12.142], [-13.044, 6.146, -12.131], [-2.161, 1.467, -12.055], [-6.549, 1.576, -11.933], [-8.737, 0.076, -11.913], [-4.374, 0.045, -11.775], [-13.09, 4.662, -9.894], [-10.933, 3.086, -9.895], [-2.146, 3.094, -9.893], [-8.764, 4.654, -9.789], [-6.587, 3.12, -9.763], [-4.362, 4.576, -9.73], [-2.157, 1.559, -7.682], [-10.939, 1.567, -7.679], [-13.103, 6.168, -7.661], [-6.56, 1.524, -7.63], [-8.769, 6.198, -7.614], [-4.345, 0.022, -7.612], [-10.925, 3.09, -5.463], [-6.555, 3.09, -5.463], [-2.185, 3.09, -5.463], [-13.11, 4.635, -5.463], [-8.74, 4.635, -5.463], [-4.37, 4.635, -5.463], [-8.74, 0.0, -3.278], [-4.37, 0.0, -3.278], [-13.11, 0.0, -3.278], [-10.925, 1.545, -3.278], [-6.555, 1.545, -3.278], [-2.185, 1.545, -3.278], [-6.555, 3.09, -1.092], [-2.185, 3.09, -1.092], [-10.925, 3.09, -1.092], [-8.74, 4.635, -1.092], [-4.37, 4.635, -1.092], [0.0, 4.635, -1.092], [-4.37, 0.0, 1.092], [-13.11, 0.0, 1.092], [-8.74, 0.0, 1.092], [-6.555, 1.545, 1.092], [-2.185, 1.545, 1.092], [-10.925, 1.545, 1.092], [-2.185, 3.09, 3.278], [-10.925, 3.09, 3.278], [-6.555, 3.09, 3.278], [-4.37, 4.635, 3.278], [0.0, 4.635, 3.278], [-8.74, 4.635, 3.278], [-13.11, 0.0, 5.463], [-8.74, 0.0, 5.463], [-4.37, 0.0, 5.463], [-2.185, 1.545, 5.463], [-10.925, 1.545, 5.463], [-6.555, 1.545, 5.463], [-0.009, 4.589, 7.615], [-8.727, 4.624, 7.62], [-10.929, 3.083, 7.637], [-4.387, 4.625, 7.655], [-2.202, 3.067, 7.656], [-6.552, 3.06, 7.693], [-8.745, 0.126, 9.686], [-13.094, 6.086, 9.796], [-4.414, 0.059, 9.781], [-2.15, 1.438, 9.803], [-10.997, 1.516, 9.818], [-6.551, 1.618, 9.996], [-8.788, 4.571, 11.64], [-4.313, 4.55, 11.841], [-0.089, 4.472, 11.95], [-10.934, 3.047, 12.007], [-2.298, 2.804, 12.083], [-6.599, 3.176, 12.285], [-4.079, 1.854, 14.297], [-5.461, 3.999, 14.33], [-9.635, 5.091, 14.284], [-0.093, 0.092, 14.385], [-6.593, 0.088, 14.423], [-11.998, 4.044, 14.368], [-10.725, 1.846, 14.436], [-3.09, 5.064, 14.397], [-1.131, 2.911, 14.839], [-7.753, 2.998, 14.944], [-8.714, 0.812, 15.804], [-2.168, 0.797, 15.862], [-11.171, 6.062, 16.105], [-4.596, 6.076, 16.18], [-5.588, 3.844, 17.041], [-12.143, 3.834, 17.027], [-1.342, 2.792, 17.465], [-7.886, 2.806, 17.518], [-0.132, 0.637, 17.532], [-6.694, 0.644, 17.517], [-9.102, 4.954, 17.466], [-2.564, 4.936, 17.511], [-10.217, 1.782, 17.792], [-3.679, 1.791, 17.801], [-11.207, 5.743, 18.762], [-4.666, 5.757, 18.815], [-0.499, 4.78, 19.114], [-7.052, 4.797, 19.141], [-1.522, 2.595, 20.083], [-8.053, 2.592, 20.116], [-11.581, 3.71, 20.384], [-5.05, 3.724, 20.435], [-3.836, 1.582, 20.437], [-10.375, 1.559, 20.403], [-2.627, 5.608, 20.503], [-9.165, 5.59, 20.496], [-12.703, 0.521, 20.756], [-6.145, 0.526, 20.833], [-0.594, 4.497, 21.744], [-7.141, 4.502, 21.809], [-3.024, 3.572, 22.11], [-9.54, 3.553, 22.11], [-4.036, 1.378, 23.069], [-10.551, 1.335, 22.963], [-1.005, 2.46, 23.337], [-7.538, 2.47, 23.453], [-6.33, 0.318, 23.463], [-12.882, 0.303, 23.36], [-5.138, 4.356, 23.561], [-11.656, 4.342, 23.446], [-2.076, 5.47, 23.757], [-8.647, 5.446, 23.808], [-3.107, 3.324, 24.777], [-9.624, 3.277, 24.817]]}, "structure_relaxed_in_r2scan": {"lattice_angstrom": [[0.0, 6.18, 0.0], [-13.11, 0.0, 0.0], [1.067, 3.049, 43.232]], "species": ["Ni", "Ni", "Sn", "Sn", "Sn", "Sn", "Sn", "Ni", "Ni", "Sn", "Sn", "Sn", "Ni", "Ni", "Al", "Al", "Sb", "Al", "Sb", "Sb", "Sb", "Al", "Sb", "Sb", "Al", "Al", "Sb", "Al", "Al", "Sb", "Al", "Sb", "Sb", "Sb", "Al", "Sb", "Al", "Al", "Al", "Al", "Al", "Sb", "Sb", "Sb", "Al", "Al", "Al", "Sb", "Sb", "Sb", "Al", "Al", "Al", "Sb", "Sb", "Sb", "Al", "Al", "Al", "Sb", "Sb", "Sb", "Al", "Al", "Al", "Sb", "Sb", "Sb", "Al", "Al", "Al", "Sb", "Sb", "Sb", "Sb", "Sb", "Al", "Sb", "Al", "Al", "Al", "Al", "Al", "Sb", "Sb", "Sb", "Sb", "Sb", "Sb", "Al", "Al", "Al", "Sn", "Ni", "Sn", "Sn", "Sn", "Ni", "Sn", "Sn", "Sn", "Sn", "Ni", "Ni", "Ni", "Ni", "Sn", "Sn", "Ni", "Ni", "Sn", "Sn", "Sn", "Sn", "Sn", "Sn", "Ni", "Ni", "Ni", "Ni", "Sn", "Sn", "Sn", "Sn", "Ni", "Ni", "Sn", "Sn", "Sn", "Sn", "Ni", "Ni", "Ni", "Ni", "Sn", "Sn", "Sn", "Sn", "Ni", "Ni", "Sn", "Sn", "Sn", "Sn", "Ni", "Ni"], "cartesian_positions_angstrom": [[-13.104, 5.338, -18.309], [-6.592, 5.422, -18.079], [-0.892, 3.122, -17.221], [-7.593, 3.147, -17.143], [-11.071, 4.252, -17.132], [-4.436, 4.32, -17.032], [-1.994, 0.076, -16.875], [-3.24, 2.182, -16.834], [-9.951, 2.133, -16.682], [-8.58, 0.094, -16.557], [-12.16, 0.893, -16.265], [-5.45, 1.068, -16.206], [-6.517, 4.943, -15.538], [-2.232, 4.258, -15.416], [-10.689, 2.935, -14.496], [-2.998, 2.296, -14.483], [-12.986, 4.681, -14.38], [-6.401, 2.951, -14.257], [-4.343, 4.745, -14.02], [-8.65, 4.676, -14.012], [-10.935, 1.605, -12.11], [-13.049, 6.131, -12.111], [-2.18, 1.457, -12.072], [-6.583, 1.593, -11.96], [-8.764, 0.08, -11.894], [-4.416, 0.053, -11.815], [-13.112, 4.653, -9.878], [-10.949, 3.084, -9.874], [-2.168, 3.082, -9.912], [-8.775, 4.649, -9.78], [-6.594, 3.123, -9.776], [-4.378, 4.588, -9.755], [-2.18, 1.562, -7.686], [-10.947, 1.556, -7.666], [-13.117, 6.173, -7.664], [-6.568, 1.524, -7.634], [-8.771, 6.194, -7.617], [-4.359, 0.013, -7.623], [-10.925, 3.09, -5.463], [-6.555, 3.09, -5.463], [-2.185, 3.09, -5.463], [-13.11, 4.635, -5.463], [-8.74, 4.635, -5.463], [-4.37, 4.635, -5.463], [-8.74, 0.0, -3.278], [-4.37, 0.0, -3.278], [-13.11, 0.0, -3.278], [-10.925, 1.545, -3.278], [-6.555, 1.545, -3.278], [-2.185, 1.545, -3.278], [-6.555, 3.09, -1.092], [-2.185, 3.09, -1.092], [-10.925, 3.09, -1.092], [-8.74, 4.635, -1.092], [-4.37, 4.635, -1.092], [0.0, 4.635, -1.092], [-4.37, 0.0, 1.092], [-13.11, 0.0, 1.092], [-8.74, 0.0, 1.092], [-6.555, 1.545, 1.092], [-2.185, 1.545, 1.092], [-10.925, 1.545, 1.092], [-2.185, 3.09, 3.278], [-10.925, 3.09, 3.278], [-6.555, 3.09, 3.278], [-4.37, 4.635, 3.278], [0.0, 4.635, 3.278], [-8.74, 4.635, 3.278], [-13.11, 0.0, 5.463], [-8.74, 0.0, 5.463], [-4.37, 0.0, 5.463], [-2.185, 1.545, 5.463], [-10.925, 1.545, 5.463], [-6.555, 1.545, 5.463], [-0.019, 4.596, 7.613], [-8.716, 4.618, 7.603], [-10.935, 3.098, 7.626], [-4.377, 4.627, 7.647], [-2.192, 3.059, 7.672], [-6.539, 3.067, 7.702], [-8.712, 0.118, 9.676], [-13.069, 6.082, 9.824], [-4.389, 0.088, 9.772], [-2.122, 1.457, 9.823], [-10.96, 1.496, 9.757], [-6.536, 1.635, 10.005], [-8.809, 4.6, 11.668], [-4.305, 4.607, 11.849], [-0.049, 4.445, 11.971], [-10.931, 3.002, 11.956], [-2.304, 2.834, 12.102], [-6.582, 3.234, 12.278], [-4.102, 1.846, 14.245], [-5.465, 4.011, 14.307], [-9.684, 5.159, 14.291], [-0.134, 0.154, 14.391], [-6.618, 0.092, 14.427], [-12.022, 4.115, 14.416], [-10.743, 1.884, 14.406], [-3.105, 5.083, 14.426], [-1.153, 2.957, 14.865], [-7.757, 3.054, 14.937], [-8.742, 0.881, 15.824], [-2.232, 0.856, 15.907], [-11.165, 6.129, 16.139], [-4.608, 6.113, 16.199], [-5.611, 3.892, 17.053], [-12.157, 3.889, 17.066], [-1.354, 2.82, 17.489], [-7.909, 2.847, 17.509], [-0.161, 0.661, 17.522], [-6.722, 0.675, 17.528], [-9.132, 5.006, 17.484], [-2.598, 4.968, 17.534], [-10.249, 1.862, 17.803], [-3.724, 1.861, 17.82], [-11.228, 5.836, 18.807], [-4.696, 5.83, 18.849], [-0.515, 4.782, 19.112], [-7.079, 4.801, 19.137], [-1.52, 2.598, 20.117], [-8.056, 2.606, 20.131], [-11.597, 3.745, 20.39], [-5.066, 3.763, 20.414], [-3.858, 1.614, 20.471], [-10.394, 1.585, 20.423], [-2.645, 5.626, 20.529], [-9.185, 5.602, 20.523], [-12.741, 0.543, 20.781], [-6.188, 0.563, 20.829], [-0.624, 4.522, 21.777], [-7.163, 4.537, 21.845], [-3.04, 3.548, 22.119], [-9.558, 3.524, 22.121], [-4.056, 1.364, 23.091], [-10.549, 1.307, 22.98], [-1.004, 2.451, 23.352], [-7.563, 2.466, 23.462], [-6.357, 0.31, 23.474], [-12.899, 0.286, 23.392], [-5.141, 4.353, 23.577], [-11.677, 4.312, 23.465], [-2.108, 5.459, 23.756], [-8.67, 5.435, 23.824], [-3.105, 3.317, 24.805], [-9.645, 3.266, 24.85]]}}, {"contact_face": "(11-1)", "contact_strains_percent": [5.5, -1.6], "area_angstrom2": 81.0, "formula": "Al39Ni20Sb39Sn32", "electron_barrier_eV": 0.97, "hole_barrier_eV": 0.6, "interface_energy_J_per_m2": 0.86, "k_mesh": [4, 4, 1], "largest_force_eV_per_angstrom": 0.055, "relaxation_settled": true, "thickest_mixed_layer_angstrom": 0.0, "contact_atoms": 52, "contact_atoms_over_3.6_angstrom_from_the_semiconductors": 38, "structure_from_the_learned_potential": {"lattice_angstrom": [[-4.37, 6.18, 0.0], [-8.74, -6.18, 0.0], [6.077, -0.246, 41.167]], "species": ["Ni", "Ni", "Ni", "Ni", "Ni", "Ni", "Sn", "Sn", "Sn", "Sn", "Sn", "Sn", "Sn", "Sn", "Ni", "Al", "Sb", "Sb", "Sb", "Al", "Al", "Sb", "Al", "Sb", "Al", "Al", "Sb", "Al", "Sb", "Sb", "Al", "Sb", "Al", "Al", "Al", "Al", "Sb", "Sb", "Sb", "Al", "Al", "Al", "Sb", "Sb", "Sb", "Al", "Al", "Al", "Sb", "Sb", "Sb", "Al", "Al", "Al", "Sb", "Sb", "Sb", "Al", "Al", "Al", "Sb", "Sb", "Sb", "Al", "Al", "Al", "Sb", "Sb", "Sb", "Al", "Al", "Sb", "Sb", "Al", "Sb", "Sb", "Al", "Sb", "Al", "Al", "Sb", "Al", "Al", "Sb", "Sb", "Sb", "Al", "Sb", "Sb", "Al", "Al", "Sb", "Al", "Ni", "Sn", "Sn", "Sn", "Sn", "Sn", "Sn", "Sn", "Sn", "Ni", "Ni", "Ni", "Ni", "Ni", "Ni", "Sn", "Sn", "Sn", "Sn", "Sn", "Sn", "Sn", "Sn", "Ni", "Ni", "Ni", "Ni", "Ni", "Ni", "Sn", "Sn", "Sn", "Sn", "Sn", "Sn", "Sn", "Sn"], "cartesian_positions_angstrom": [[-6.389, -3.174, -16.839], [-4.212, 3.088, -16.716], [-8.596, -1.393, -16.487], [-2.048, -1.397, -16.254], [-4.218, 0.475, -16.096], [-10.876, 0.519, -15.989], [-6.445, 2.316, -15.566], [-8.568, -3.842, -15.56], [-6.443, -1.001, -15.324], [-4.177, 5.294, -14.977], [-9.734, 2.373, -14.464], [-3.279, 2.358, -14.384], [-9.688, -1.02, -14.262], [-3.516, -1.246, -14.15], [-5.294, 0.763, -13.923], [-13.025, -0.051, -12.289], [-6.675, 1.524, -12.061], [-6.629, -4.511, -11.945], [-2.081, 1.482, -11.886], [-8.894, 0.033, -11.871], [-4.326, 0.047, -11.828], [-4.348, 4.66, -9.985], [-6.496, 3.077, -9.895], [-4.349, -1.611, -9.782], [-10.916, -3.057, -9.789], [-6.585, -3.043, -9.756], [-8.757, -1.526, -9.742], [-4.381, 6.141, -7.696], [-6.527, 1.565, -7.673], [-2.186, 1.529, -7.648], [-4.367, -0.01, -7.636], [-10.95, 1.53, -7.633], [-8.733, 0.05, -7.6], [-2.185, 3.09, -5.463], [-6.555, -3.09, -5.463], [-6.555, 3.09, -5.463], [-4.37, -1.545, -5.463], [-4.37, 4.635, -5.463], [-8.74, -1.545, -5.463], [-8.74, 0.0, -3.278], [-4.37, 0.0, -3.278], [0.0, 0.0, -3.278], [-2.185, 1.545, -3.278], [-10.925, 1.545, -3.278], [-6.555, 1.545, -3.278], [-6.555, 3.09, -1.092], [-2.185, 3.09, -1.092], [-6.555, -3.09, -1.092], [-8.74, -1.545, -1.092], [-4.37, -1.545, -1.092], [-4.37, 4.635, -1.092], [0.0, 0.0, 1.092], [-8.74, 0.0, 1.092], [-4.37, 0.0, 1.092], [-6.555, 1.545, 1.092], [-2.185, 1.545, 1.092], [-10.925, 1.545, 1.092], [-6.555, -3.09, 3.278], [-6.555, 3.09, 3.278], [-2.185, 3.09, 3.278], [-4.37, 4.635, 3.278], [-8.74, -1.545, 3.278], [-4.37, -1.545, 3.278], [-4.37, 0.0, 5.463], [0.0, 0.0, 5.463], [-8.74, 0.0, 5.463], [-10.925, 1.545, 5.463], [-6.555, 1.545, 5.463], [-2.185, 1.545, 5.463], [-6.565, -3.071, 7.62], [-6.557, 3.094, 7.624], [-4.364, -1.545, 7.642], [-4.367, 4.632, 7.66], [-2.183, 3.081, 7.663], [-8.753, -1.537, 7.673], [-6.572, 1.504, 9.772], [-4.35, 0.029, 9.796], [-6.572, -4.625, 9.794], [-4.371, 6.167, 9.85], [-8.775, -0.009, 9.875], [-2.162, 1.565, 9.891], [-6.555, 3.085, 11.887], [-6.559, -2.966, 11.873], [-4.33, -1.546, 11.954], [-4.369, 4.565, 12.018], [-8.772, -1.508, 12.136], [-2.172, 3.044, 12.141], [-6.688, -4.697, 13.861], [-6.513, 1.528, 14.014], [-4.373, -0.058, 14.143], [-0.095, -0.039, 14.155], [-2.228, 1.529, 14.374], [-8.67, 0.006, 14.374], [-10.087, 0.648, 16.035], [-7.364, -3.384, 16.341], [-5.491, 2.632, 16.464], [-5.305, -1.039, 16.499], [-12.184, -0.92, 16.544], [-2.41, 2.303, 17.302], [-8.893, 2.363, 17.491], [-8.952, -0.924, 17.584], [-2.409, -0.955, 17.715], [-4.469, 0.904, 18.127], [-11.132, 0.992, 18.234], [-8.914, -3.379, 18.41], [-6.752, 2.752, 18.65], [-11.203, -1.608, 18.823], [-4.61, -1.595, 18.981], [-6.751, 0.22, 19.28], [-8.959, -5.88, 19.329], [-4.492, 3.096, 19.68], [-6.713, -3.062, 19.719], [-3.594, 0.223, 20.548], [-10.156, 0.23, 20.529], [-10.061, -3.089, 20.755], [-7.935, 3.064, 20.888], [-12.202, -1.254, 21.224], [-5.714, -1.24, 21.289], [-1.344, 0.604, 21.624], [-7.92, 0.565, 21.638], [-5.801, -3.76, 22.114], [-3.562, 2.409, 22.032], [-7.975, -1.891, 22.537], [-5.717, 4.291, 22.425], [-5.696, 0.95, 22.76], [-7.847, -5.238, 22.755], [-4.816, -1.916, 23.691], [-11.305, -1.945, 23.634], [-2.525, 0.867, 23.922], [-9.028, 0.859, 23.977]]}, "structure_relaxed_in_r2scan": {"lattice_angstrom": [[-4.37, 6.18, 0.0], [-8.74, -6.18, 0.0], [6.068, -0.221, 41.175]], "species": ["Ni", "Ni", "Ni", "Ni", "Ni", "Ni", "Sn", "Sn", "Sn", "Sn", "Sn", "Sn", "Sn", "Sn", "Ni", "Al", "Sb", "Sb", "Sb", "Al", "Al", "Sb", "Al", "Sb", "Al", "Al", "Sb", "Al", "Sb", "Sb", "Al", "Sb", "Al", "Al", "Al", "Al", "Sb", "Sb", "Sb", "Al", "Al", "Al", "Sb", "Sb", "Sb", "Al", "Al", "Al", "Sb", "Sb", "Sb", "Al", "Al", "Al", "Sb", "Sb", "Sb", "Al", "Al", "Al", "Sb", "Sb", "Sb", "Al", "Al", "Al", "Sb", "Sb", "Sb", "Al", "Al", "Sb", "Sb", "Al", "Sb", "Sb", "Al", "Sb", "Al", "Al", "Sb", "Al", "Al", "Sb", "Sb", "Sb", "Al", "Sb", "Sb", "Al", "Al", "Sb", "Al", "Ni", "Sn", "Sn", "Sn", "Sn", "Sn", "Sn", "Sn", "Sn", "Ni", "Ni", "Ni", "Ni", "Ni", "Ni", "Sn", "Sn", "Sn", "Sn", "Sn", "Sn", "Sn", "Sn", "Ni", "Ni", "Ni", "Ni", "Ni", "Ni", "Sn", "Sn", "Sn", "Sn", "Sn", "Sn", "Sn", "Sn"], "cartesian_positions_angstrom": [[-6.384, -3.176, -16.854], [-4.246, 3.106, -16.742], [-8.588, -1.395, -16.526], [-2.014, -1.408, -16.238], [-4.174, 0.425, -16.084], [-10.816, 0.487, -16.0], [-6.449, 2.293, -15.585], [-8.541, -3.826, -15.602], [-6.416, -1.025, -15.36], [-4.107, 5.264, -14.944], [-9.731, 2.358, -14.444], [-3.365, 2.345, -14.386], [-9.585, -0.997, -14.259], [-3.491, -1.272, -14.122], [-5.302, 0.731, -13.942], [-13.053, -0.06, -12.27], [-6.687, 1.544, -12.08], [-6.68, -4.496, -11.931], [-2.104, 1.514, -11.913], [-8.913, 0.078, -11.85], [-4.349, 0.058, -11.818], [-4.356, 4.659, -9.963], [-6.498, 3.067, -9.888], [-4.352, -1.613, -9.776], [-10.907, -3.042, -9.792], [-6.598, -3.03, -9.743], [-8.762, -1.5, -9.732], [-4.379, 6.151, -7.696], [-6.532, 1.561, -7.661], [-2.19, 1.535, -7.65], [-4.37, -0.013, -7.64], [-10.955, 1.54, -7.624], [-8.74, 0.054, -7.598], [-2.185, 3.09, -5.463], [-6.555, -3.09, -5.463], [-6.555, 3.09, -5.463], [-4.37, -1.545, -5.463], [-4.37, 4.635, -5.463], [-8.74, -1.545, -5.463], [-8.74, 0.0, -3.278], [-4.37, 0.0, -3.278], [0.0, 0.0, -3.278], [-2.185, 1.545, -3.278], [-10.925, 1.545, -3.278], [-6.555, 1.545, -3.278], [-6.555, 3.09, -1.092], [-2.185, 3.09, -1.092], [-6.555, -3.09, -1.092], [-8.74, -1.545, -1.092], [-4.37, -1.545, -1.092], [-4.37, 4.635, -1.092], [0.0, 0.0, 1.092], [-8.74, 0.0, 1.092], [-4.37, 0.0, 1.092], [-6.555, 1.545, 1.092], [-2.185, 1.545, 1.092], [-10.925, 1.545, 1.092], [-6.555, -3.09, 3.278], [-6.555, 3.09, 3.278], [-2.185, 3.09, 3.278], [-4.37, 4.635, 3.278], [-8.74, -1.545, 3.278], [-4.37, -1.545, 3.278], [-4.37, 0.0, 5.463], [0.0, 0.0, 5.463], [-8.74, 0.0, 5.463], [-10.925, 1.545, 5.463], [-6.555, 1.545, 5.463], [-2.185, 1.545, 5.463], [-6.564, -3.072, 7.621], [-6.555, 3.094, 7.627], [-4.365, -1.541, 7.634], [-4.367, 4.637, 7.657], [-2.179, 3.085, 7.661], [-8.752, -1.531, 7.666], [-6.568, 1.509, 9.769], [-4.346, 0.031, 9.793], [-6.575, -4.612, 9.792], [-4.369, 6.176, 9.851], [-8.776, 0.004, 9.871], [-2.166, 1.569, 9.876], [-6.547, 3.084, 11.891], [-6.553, -2.95, 11.873], [-4.319, -1.541, 11.932], [-4.369, 4.581, 12.012], [-8.777, -1.499, 12.111], [-2.171, 3.052, 12.125], [-6.687, -4.683, 13.845], [-6.523, 1.504, 14.0], [-4.369, -0.055, 14.125], [-0.08, -0.034, 14.167], [-2.23, 1.542, 14.37], [-8.7, 0.006, 14.365], [-10.08, 0.657, 16.056], [-7.329, -3.351, 16.329], [-5.5, 2.629, 16.46], [-5.25, -1.042, 16.5], [-12.133, -0.915, 16.551], [-2.437, 2.266, 17.309], [-8.895, 2.328, 17.54], [-8.931, -0.95, 17.546], [-2.418, -0.993, 17.75], [-4.533, 0.901, 18.164], [-11.181, 1.016, 18.243], [-8.922, -3.396, 18.412], [-6.745, 2.73, 18.681], [-11.132, -1.648, 18.82], [-4.592, -1.618, 19.019], [-6.797, 0.183, 19.27], [-9.002, -5.888, 19.303], [-4.474, 3.089, 19.68], [-6.716, -3.083, 19.754], [-3.609, 0.231, 20.555], [-10.145, 0.232, 20.51], [-10.037, -3.086, 20.768], [-7.918, 3.058, 20.905], [-12.234, -1.234, 21.182], [-5.769, -1.234, 21.294], [-1.344, 0.613, 21.627], [-7.915, 0.573, 21.648], [-5.743, -3.797, 22.15], [-3.522, 2.399, 22.039], [-8.016, -1.87, 22.543], [-5.709, 4.31, 22.421], [-5.674, 0.936, 22.774], [-7.838, -5.247, 22.777], [-4.829, -1.909, 23.686], [-11.294, -1.935, 23.614], [-2.492, 0.888, 23.933], [-8.993, 0.866, 24.023]]}}], "notes_on_the_results": {"notes": ["the search could add or remove atoms at the chemical potentials given, as if from a reservoir, and the interface energy includes what that gained; had the two crystals been their only source, with pure elements left over, the same cells would give 0.91 J/m², or less if those elements reacted in turn"]}, "run_times": ["structure search with the learned potential PET-MAD, 6 runs (128 to 180 atoms): 495 to 944 s each on 16 vCPUs (AMD EPYC, Intel Xeon).", "r²SCAN relaxation in our DFT code, 4 runs (130 to 180 atoms): 124 to 319 s each on 16 vCPUs (AMD EPYC, Intel Xeon).", "r²SCAN single point in our DFT code (180 atoms): 865 s on 60 vCPUs (AMD EPYC).", "r²SCAN single point in our DFT code (136 atoms): 254 s on 60 vCPUs (Intel Xeon).", "r²SCAN single point in our DFT code, 2 runs (130 to 146 atoms): 164 to 231 s each on 16 vCPUs (AMD EPYC)."]}